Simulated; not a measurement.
{"formula": "C6H14O5", "space_group": "P2_1", "property": "orbital make-up of the electronic states", "method": {"name": "r²SCAN+rVV10, with Löwdin's projections of the states", "program": "our DFT code", "known_error": "In our tests on 61 crystals, our DFT code and VASP agreed within 0.05 eV on a centre and 1 point on a share nine times in ten, but another choice of orbitals often changes a share by 10 to 60% of itself, and typically moves a centre by 0.1 eV, or by 0.3 for an early metal's d and 0.7 for a metal's p."}, "notes": ["Our DFT code projects the states on free atoms' orbitals, made orthogonal by Löwdin's method, and our own script averages over energy, so counts and shares are approximate.", "A shell's centre is the mean energy of the middle 80% of its filled states, over all its element's atoms, and its marks are the means around their 10% and 90% points. Its count includes its share of the bonds, so a formally empty shell has one too.", "What a shell has below the lowest energy that is counted, as in the 2s bands of N, O and F, is left out, so its count can be short.", "Energies are from the valence-band top, and states are counted down to −12 eV. A shell may have gaps between its marks, so its centre is a mean and needn't be a level. Weight in a distant band can pull a mark far out, and the centre too.", "The shares of the highest filled and the lowest empty state are means over any states that are degenerate with them. Those within 0.3 eV can differ, since a flatter band nearby can outweigh that state.", "The rest of the states lies in shells that aren't named, such as most elements' outer s, or in no orbital, as between the atoms.", "The remaining notes are on the crystal's structure and ground state.", "In a crystal of molecules, the gap in r²SCAN+rVV10 was typically 35 to 45% narrower than by G₀W₀ in our tests."], "values": {"filled_shells": {"C 2p": {"electrons_per_atom": 2.7, "centre_eV": -4.8, "lower_mark_eV": -8.2, "upper_mark_eV": -1.4}, "H 1s": {"electrons_per_atom": 0.6, "centre_eV": -5.09, "lower_mark_eV": -9.6, "upper_mark_eV": -1.7}, "O 2p": {"electrons_per_atom": 4.7, "centre_eV": -3.56, "lower_mark_eV": -8.1, "upper_mark_eV": -0.6}}, "shares_within_0.3_eV_of_the_valence_band_top_percent": {"O 2p": 66, "C 2p": 27, "H 1s": 5, "the rest": 3}, "shares_within_0.3_eV_of_the_conduction_band_bottom_percent": {"H 1s": 41, "C 2p": 20, "O 2p": 3, "the rest": 36}, "shares_of_the_highest_filled_state_percent": {"O 2p": 69, "C 2p": 24, "H 1s": 5, "the rest": 2}, "shares_of_the_lowest_empty_state_percent": {"H 1s": 43, "C 2p": 19, "O 2p": 2, "the rest": 36}}, "structure": {"cell": {"a": 4.74, "b": 4.731, "c": 16.775, "beta": 94.01}, "sites": [["C", "2a", 0.0802, 0, 0.1321], ["C", "2a", 0.121, 0.8763, 0.2803], ["C", "2a", 0.1621, 0.7742, 0.4282], ["C", "2a", 0.2443, 0.0499, 0.0589], ["C", "2a", 0.2782, 0.9489, 0.2067], ["C", "2a", 0.322, 0.8247, 0.3541], ["H", "2a", -0.0191, 0.0535, 0.2931], ["H", "2a", -0.0061, 0.3719, 0.1804], ["H", "2a", 0.0575, 0.3158, 0.8775], ["H", "2a", 0.0173, 0.9516, 0.4364], ["H", "2a", 0.0352, 0.5813, 0.4214], ["H", "2a", 0.1002, 0.0776, 0.006], ["H", "2a", 0.2063, 0.1233, 0.706], ["H", "2a", 0.3772, 0.2379, 0.0669], ["H", "2a", 0.3808, 0.8691, 0.0485], ["H", "2a", 0.4173, 0.7707, 0.1942], ["H", "2a", 0.4532, 0.9157, 0.5067], ["H", "2a", 0.3939, 0.7002, 0.8074], ["H", "2a", 0.4076, 0.4524, 0.3061], ["H", "2a", 0.4592, 1.0089, 0.3646], ["O", "2a", 0.0391, 0.1287, 0.7384], ["O", "2a", 0.103, 0.7353, 0.8558], ["O", "2a", 0.3499, 0.7369, 0.4974], ["O", "2a", 0.4398, 0.1954, 0.2252], ["O", "2a", 0.4951, 0.0903, 0.6582]], "relaxed_in": "r²SCAN+rVV10", "starting_structure": "a measured one from the Crystallography Open Database"}, "ground_state": {"method": "r²SCAN+rVV10", "program": "our DFT code", "energy_above_hull_meV_per_atom": 156, "magnetic_order": "none"}, "notes_on_the_results": {"notes": ["The remaining notes are on the crystal's structure and ground state.", "Its volume ends 6% smaller than in the measured structure from which it began. The calculation leaves out thermal and zero-point expansion.", "Another structure of this formula, a measured one (COD 2014866) in space group C2, made of separate C₆H₁₂O₄ and H₂O groups, lies 33 meV per atom below the crystal."]}, "run_times": {"this_property": ["Our DFT code, r²SCAN+rVV10 single point with density of states (50 atoms, 108 k-points, 576-point k-mesh for the density of states): 2.9 min on 16 vCPUs (Intel Xeon)."]}}